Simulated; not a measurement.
{"material": "amorphous SiO₂/largely crystalline HfO₂ with an oxide layer of Cs, at 3.6×10¹⁴ cations/cm²", "family": "thinner and thicker dipole layers between amorphous silica and largely crystalline hafnia", "design": {"dopant": "Cs", "codopant": null, "share": 50, "cations": 4}, "added_cations_1e14_per_cm2": {"Cs": 3.63}, "method": "Learned potentials made this structure. NEP89 quenched the two films, and PET-MAD relaxed them, and then, with every mass set to 25 u, melted the middle of the stack at 5000 K, held it at 3200 K for 4.5 ps, cooled it to 1400 K in 9 ps and then to 100 K, and relaxed it. r²SCAN at 500 eV (PAW, Γ point, dipole correction) then relaxed it for up to 12 steps, towards 0.12 eV/Å. Atoms tagged 0 stayed where the potentials put them, and those tagged 2 moved as one body. The undoped stacks' and crystalline oxides' values were calculated beforehand in the DFT code, with the same PAW files. A threshold shift is the vacuum step of a blank, which is the same stack with a layer of HfO₂, less this stack's. The blank's layer has as many cations as this one. What HSE06 adds to the blank is taken from a blank with eight. No cell was tested for whether bonds still join the silica to the hafnia.", "check_against_measurements": "At this dose the method failed its check. With La, Al and Y, mean shifts from the blank were 0.165 V off, where predicting no shift gives 0.166, though the three came out in the measured order. From the stack with no layer, which wasn't the check's zero, they were 0.05 V off. The measured values were interpolated or scaled from other doses, and the other elements and quantities are unchecked at this one. No measured shift was compared for Cs.", "limits": "There is no silicon channel, gate metal or fixed charge, and the layer was put at the interface by hand. The potentials have no explicit long-range electrostatics. PET-MAD's energies favour large dipoles more than r²SCAN's do, so it probably exaggerates differences between layers. The slab's free faces can set its gap. The melt's height is fixed by an assumed volume for each oxide, which the added thickness mostly repeats.", "note": "This is one small glass. Its step scatters from glass to glass by 0.6 to 1.2 V, depending on the layer, so only the mean of many is a prediction. A state's shares are as the DFT code divides it among the atoms, and another division would give other shares.", "zero_of_the_shifts": "The blank only adds HfO₂ to HfO₂, which should shift nothing, yet its vacuum step lies 0.21 ± 0.05 V from that of the stack with no layer, for an unknown cause. So the zero of these shifts is unsure by about that much, and those from the blank were mostly more negative than the measured ones.", "threshold_shift_of_all_cells_V": {"mean": -1.535, "standard_error": 0.116, "cells": 126, "mean_from_the_stack_with_no_layer": -1.317}, "r2SCAN": {"vacuum_step_hafnia_less_silica_eV": -2.693, "slab_gap_eV": 2.516, "highest_filled_state_shares": {"O": 0.95, "Si": 0.04, "Hf": 0.0, "Cs": 0.02}, "lowest_empty_state_shares": {"O": 0.39, "Si": 0.0, "Hf": 0.61, "Cs": 0.0}, "threshold_shift_V": 2.033, "largest_force_left_eV_per_angstrom": 0.453, "dopants": {"Cs": {"effective_coordination_number": 6.5, "oxygen_bond_angstrom": 3.137, "share_of_its_oxygens_on_Si": 0.57, "share_of_its_oxygens_on_Hf": 0.61}}, "Si_O_Si_bridges": 46, "oxygens_on_one_Si": 5, "O_O_bonds": 0}, "structure_from_the_learned_potentials": {"cell_angstrom": [10.5, 10.5, 28.0], "elements": "O O Si O O Si O O O O Si Si O Si O O Si Si Si O Si O O O Si Si O O O O Si Si O O O O Si O O O O O Si O Si Si O Si O O O O Si O O O O O O O O Si O Si Si Si O O Si O O O O O Hf O O O O O O Hf Hf Hf Hf O Hf Hf O O O O O O O Hf O Hf O O O O O O Hf O Hf Hf O O Hf O Hf O O O O O Hf Hf Hf O O Hf O O O Hf O O O Hf Hf O O Hf O O O O Hf Hf O O O Cs Cs Cs O Cs", "tags": "100111001101111001110010100101000110100000010100001100010110011111110101211221212111122111112222212112211222112221221111111122221112212212112222111111", "positions_angstrom": [[7.426, 4.642, 13.669], [4.109, 6.675, 7.2], [1.584, 4.051, 7.724], [9.474, 9.438, 12.154], [6.843, 5.173, 11.106], [1.507, 3.944, 10.94], [2.352, 7.379, 5.447], [8.678, 5.124, 7.341], [3.986, 2.172, 9.726], [8.773, 3.383, 9.413], [1.629, 8.667, 6.168], [6.979, 4.001, 12.23], [0.596, 7.519, 13.03], [1.644, 9.056, 9.315], [6.447, 10.336, 12.385], [1.655, 8.47, 7.794], [7.398, 9.168, 8.256], [3.682, 7.723, 11.239], [9.312, 9.863, 10.573], [2.695, 3.266, 11.819], [3.836, 0.393, 6.025], [2.869, 3.189, 7.256], [3.084, 6.835, 12.471], [0.127, 3.354, 7.559], [1.625, 6.264, 12.875], [7.943, 5.652, 5.976], [7.91, 9.407, 5.156], [0.116, 9.248, 9.824], [6.96, 10.434, 7.336], [2.452, 7.969, 10.208], [5.672, 6.67, 7.62], [6.789, 10.482, 5.716], [5.194, 10.15, 5.475], [2.388, 10.484, 9.488], [4.134, 9.079, 11.992], [5.534, 3.272, 6.382], [9.832, 8.46, 13.408], [0.074, 8.82, 5.68], [6.182, 8.06, 8.316], [6.534, 6.389, 6.289], [7.602, 4.289, 5.104], [2.514, 9.981, 5.773], [3.943, 3.288, 6.026], [5.045, 10.326, 9.956], [9.007, 8.393, 5.882], [5.089, 10.418, 11.625], [3.984, 0.674, 7.631], [2.973, 6.073, 6.194], [8.116, 2.613, 7.007], [3.692, 1.853, 5.271], [0.237, 2.948, 11.157], [1.707, 4.245, 9.36], [9.042, 3.619, 7.855], [3.614, 4.779, 5.372], [7.008, 1.477, 5.071], [4.896, 6.923, 10.539], [8.846, 6.849, 5.33], [1.056, 5.305, 11.719], [8.219, 2.982, 11.894], [8.65, 8.45, 7.481], [5.913, 5.393, 8.588], [3.857, 0.662, 9.221], [9.279, 0.972, 10.518], [9.239, 2.558, 10.714], [4.216, 2.81, 11.246], [5.511, 5.445, 10.189], [5.594, 3.163, 12.288], [4.424, 4.355, 10.519], [7.038, 2.917, 5.841], [7.976, 9.42, 9.754], [1.665, 5.462, 6.945], [4.159, 1.23, 12.014], [0.325, 5.934, 22.922], [6.296, 6.385, 15.831], [10.268, 3.986, 18.378], [7.965, 7.675, 20.914], [5.245, 0.68, 21.109], [4.019, 7.868, 17.28], [8.01, 2.423, 22.868], [8.359, 4.135, 17.544], [0.32, 2.434, 22.928], [2.628, 7.895, 18.609], [8.156, 7.478, 18.803], [8.026, 6.101, 14.88], [1.204, 5.606, 16.196], [0.318, 9.436, 22.929], [6.717, 4.174, 22.495], [5.029, 6.14, 17.302], [6.746, 9.915, 18.264], [9.829, 5.844, 15.511], [10.304, 9.271, 14.785], [3.749, 0.796, 17.346], [7.965, 4.172, 20.91], [8.009, 9.42, 22.874], [5.244, 4.179, 21.105], [1.467, 7.685, 22.5], [10.495, 0.682, 21.112], [2.33, 0.871, 18.813], [2.715, 7.691, 20.913], [0.508, 3.774, 16.58], [6.585, 6.241, 18.69], [7.965, 0.671, 20.916], [5.244, 7.683, 21.107], [9.344, 2.375, 19.32], [5.226, 0.604, 18.66], [10.493, 7.684, 21.113], [4.129, 2.43, 21.395], [6.716, 7.675, 22.498], [3.984, 2.278, 19.364], [1.86, 5.548, 14.306], [1.465, 0.684, 22.503], [8.014, 5.919, 22.869], [9.38, 2.429, 21.397], [9.424, 0.4, 17.032], [5.568, 2.428, 22.922], [2.761, 9.436, 22.873], [3.867, 9.603, 19.335], [8.742, 7.933, 16.962], [3.057, 4.194, 18.67], [10.309, 9.099, 16.815], [7.006, 4.06, 18.873], [1.374, 9.694, 18.262], [3.242, 5.097, 16.778], [8.378, 0.624, 18.69], [2.716, 4.182, 20.909], [2.766, 5.934, 22.864], [2.763, 2.438, 22.871], [9.382, 5.928, 21.396], [8.47, 7.653, 13.764], [3.783, 6.081, 19.252], [1.323, 5.333, 18.506], [9.378, 9.431, 21.4], [6.714, 0.674, 22.5], [1.272, 7.55, 17.007], [5.572, 5.928, 22.919], [4.133, 5.931, 21.391], [5.198, 4.173, 18.013], [10.494, 4.179, 21.111], [1.509, 2.665, 18.707], [9.205, 9.314, 19.275], [1.47, 4.182, 22.498], [4.128, 9.432, 21.398], [5.567, 9.428, 22.926], [2.716, 0.688, 20.916], [9.284, 5.926, 19.282], [4.039, 3.137, 14.723], [10.01, 2.399, 14.278], [6.988, 10.006, 14.967], [6.726, 2.0, 18.712], [3.068, 9.146, 14.692]]}, "structure_after_r2SCAN": {"cell_angstrom": [10.5, 10.5, 28.0], "elements": "O O Si O O Si O O O O Si Si O Si O O Si Si Si O Si O O O Si Si O O O O Si Si O O O O Si O O O O O Si O Si Si O Si O O O O Si O O O O O O O O Si O Si Si Si O O Si O O O O O Hf O O O O O O Hf Hf Hf Hf O Hf Hf O O O O O O O Hf O Hf O O O O O O Hf O Hf Hf O O Hf O Hf O O O O O Hf Hf Hf O O Hf O O O Hf O O O Hf Hf O O Hf O O O O Hf Hf O O O Cs Cs Cs O Cs", "tags": "100111001101111001110010100101000110100000010100001100010110011111110101211221212111122111112222212112211222112221221111111122221112212212112222111111", "positions_angstrom": [[7.151, 4.358, 13.627], [4.109, 6.675, 7.2], [1.584, 4.051, 7.724], [9.195, 9.316, 12.116], [6.74, 5.14, 11.089], [1.408, 4.004, 10.907], [2.352, 7.379, 5.447], [8.678, 5.124, 7.341], [3.896, 2.188, 9.674], [8.75, 3.342, 9.394], [1.629, 8.667, 6.168], [6.832, 3.888, 12.107], [0.29, 7.458, 12.941], [1.621, 9.052, 9.308], [6.239, 10.573, 12.642], [1.655, 8.47, 7.794], [7.398, 9.168, 8.256], [3.616, 7.735, 11.306], [9.281, 9.837, 10.566], [2.579, 3.318, 11.796], [3.836, 0.393, 6.025], [2.869, 3.189, 7.256], [2.889, 6.985, 12.571], [0.127, 3.354, 7.559], [1.424, 6.3, 12.77], [7.943, 5.652, 5.976], [7.91, 9.407, 5.156], [0.104, 9.215, 9.87], [6.96, 10.434, 7.336], [2.439, 8.004, 10.232], [5.672, 6.67, 7.62], [6.789, 10.482, 5.716], [5.194, 10.15, 5.475], [2.356, 10.482, 9.475], [4.149, 9.078, 12.052], [5.534, 3.272, 6.382], [9.389, 8.202, 13.289], [0.074, 8.82, 5.68], [6.182, 8.06, 8.316], [6.534, 6.389, 6.289], [7.602, 4.289, 5.104], [2.514, 9.981, 5.773], [3.943, 3.288, 6.026], [5.024, 10.396, 10.029], [9.007, 8.393, 5.882], [4.974, 10.51, 11.698], [3.984, 0.674, 7.631], [2.973, 6.073, 6.194], [8.116, 2.613, 7.007], [3.692, 1.853, 5.271], [0.125, 3.064, 11.216], [1.681, 4.204, 9.34], [9.042, 3.619, 7.855], [3.614, 4.779, 5.372], [7.008, 1.477, 5.071], [4.824, 6.909, 10.624], [8.846, 6.849, 5.33], [1.026, 5.463, 11.473], [8.05, 2.875, 11.756], [8.65, 8.45, 7.481], [5.913, 5.393, 8.588], [3.823, 0.663, 9.215], [9.366, 0.946, 10.591], [9.21, 2.54, 10.701], [4.048, 2.834, 11.169], [5.421, 5.446, 10.168], [5.459, 3.047, 12.116], [4.299, 4.392, 10.476], [7.038, 2.917, 5.841], [7.94, 9.474, 9.741], [1.665, 5.462, 6.945], [3.892, 1.218, 11.981], [-0.434, 5.504, 22.588], [5.646, 5.913, 15.545], [9.593, 3.444, 17.796], [7.206, 7.245, 20.579], [4.486, 0.25, 20.774], [3.401, 7.448, 16.931], [7.251, 1.993, 22.534], [7.628, 3.711, 17.042], [-0.439, 2.004, 22.593], [2.009, 7.508, 18.257], [7.374, 7.04, 18.482], [7.555, 5.864, 14.817], [0.673, 5.164, 15.865], [-0.441, 9.006, 22.594], [5.959, 3.744, 22.161], [4.345, 5.689, 16.974], [6.029, 9.433, 18.001], [9.324, 5.587, 15.433], [9.72, 8.945, 14.727], [3.078, 0.349, 16.97], [7.207, 3.742, 20.576], [7.251, 8.99, 22.54], [4.486, 3.749, 20.771], [0.708, 7.255, 22.165], [9.736, 0.252, 20.777], [1.639, 0.428, 18.452], [1.956, 7.261, 20.578], [-0.131, 3.284, 16.038], [5.839, 5.787, 18.399], [7.206, 0.241, 20.581], [4.486, 7.252, 20.773], [8.531, 2.011, 18.964], [4.526, 0.18, 18.308], [9.734, 7.254, 20.778], [3.371, 2.0, 21.06], [5.957, 7.245, 22.164], [3.251, 1.824, 19.028], [1.51, 5.411, 14.096], [0.706, 0.254, 22.168], [7.256, 5.489, 22.534], [8.622, 1.999, 21.063], [8.761, -0.04, 16.823], [4.81, 1.998, 22.588], [2.002, 9.006, 22.539], [3.161, 9.203, 19.005], [7.937, 7.466, 16.614], [2.363, 3.73, 18.348], [9.61, 8.603, 16.67], [6.395, 3.632, 18.494], [0.674, 9.263, 17.999], [2.623, 4.578, 16.487], [7.645, 0.188, 18.386], [1.957, 3.752, 20.575], [2.007, 5.504, 22.529], [2.004, 2.007, 22.537], [8.624, 5.498, 21.062], [8.06, 7.3, 13.519], [3.022, 5.647, 18.917], [0.582, 4.753, 18.095], [8.62, 9.001, 21.066], [5.955, 0.244, 22.166], [0.618, 7.093, 16.826], [4.813, 5.498, 22.585], [3.374, 5.501, 21.057], [4.542, 3.717, 17.741], [9.736, 3.749, 20.777], [0.771, 2.167, 18.295], [8.502, 8.843, 18.931], [0.711, 3.752, 22.163], [3.369, 9.002, 21.064], [4.809, 8.997, 22.592], [1.957, 0.258, 20.582], [8.484, 5.487, 18.943], [4.082, 2.811, 14.592], [8.302, 1.34, 14.251], [5.557, 8.78, 14.77], [6.018, 1.556, 18.294], [1.97, 10.035, 13.933]]}, "run_times": ["melt and quench of 2 cells with the learned potential PET-MAD, 64 runs (150 atoms): 2,106 to 4,467 s each on 4 vCPUs (AMD EPYC, Intel Xeon).", "r²SCAN relaxation, 127 runs (150 atoms): 109 to 1,030 s each on 16 vCPUs (AMD EPYC, Intel Xeon).", "HSE06 single point, 4 runs (150 atoms): 405 to 669 s each on 16 vCPUs (AMD EPYC, Intel Xeon)."]}